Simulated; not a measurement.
{"film": "amorphous AlN", "guest": "Sb", "method": "Plane-wave PAW DFT in our DFT code, at Γ, in fixed periodic cells with one added atom of the guest. Many starts were proposed by a learned potential, and r²SCAN found every structure here, with a cutoff of 330 eV, coarse grids and a held total spin. Energies are single points at those structures, with a free spin and the program's search for lower electronic states, in r²SCAN, r²SCAN+rVV10 and PBEsol at 570 eV, and in HSE06 and DD-PBE0 at 510 eV. (The cutoffs are smooth, and the program's warnings quote their upper ends, 10% higher.) Another method may prefer another site, spin or path than r²SCAN's. DD-PBE0 is PBE0 with 1/ε∞ of exact exchange, here 0.23. A full shell with a wide gap was tested for a magnetic state only in r²SCAN. There is no spin–orbit coupling, and no thermal or zero-point term. A cell's highest filled and lowest empty Kohn–Sham levels are given where they lie at the guest, shifted for its images, which can put them outside the gap.", "cells": "The film is modelled by 6 periodic cells, with no surface, which were chosen from 12 for a low energy and a wide gap. First the learned potential PET-MAD-S 1.6 quenched them from the melt at a median rate of about 100 K/ps, with springs to keep hot anions from pairing. r²SCAN, in an earlier build of our DFT code, then aged each by keeping whichever of over 100 local disturbances lowered it, and r²SCAN+rVV10 relaxed it to zero stress. This record uses 3 of them.", "check_against_measurements": "We found no measured energy of solution or charge level to check these against. Ten ions' bonds in silica, two silicate glasses and As₂Se₃ were a mean of 3.7% from those in X-ray absorption, and mostly too long, which missed our mark of 3%. The measured ions have compensating charges nearby, which these lack, and six are in a glass of another composition.", "known_errors": "Cells scatter by a median 0.14 eV, and in 10 trials another seed's first search moved the stablest energy by a mean of 0.15 eV (each about 6% of a typical one), and at worst by 0.65 eV. In cells four times as large, 9 energies at charge +1 moved by a mean of 0.02 eV (about 1%), 16 at +2 by 0.10 eV (2%), and 10 at higher charges by 0.25 eV (5%), and at worst by 0.53 eV. About a tenth of charged sites have a potential that is centred away from the guest, and can be further off. VASP's r²SCAN, at the same structures, differed from 21 energies of solution by a mean of 0.04 eV (1.5%). A search twice as hard found a site over 0.1 eV lower for 16 of 81 charges, and ended that much higher for 3. Real films have rarer and deeper sites, and other defects, than a few small cells do, and their density may differ.", "film_alone": {"atoms_in_a_cell": {"Al": 54, "N": 54}, "density_g_per_cm3": 3.11, "r²SCAN_permittivity_at_Γ_as_a_median_of_three_cells": {"static": 9.71, "optical": 4.26}, "gap_at_Γ_eV": {"r²SCAN": 2.81, "r²SCAN+rVV10": 2.77, "PBEsol": 2.27, "HSE06": 3.54, "DD-PBE0": 4.12}}, "definitions": "An energy of solution is that of moving one atom from its own crystal (rhombohedral Sb, relaxed in each semilocal method on a dense mesh), or from the vacuum, to the lowest site found in a cell. Any electrons go to or from the middle of that method's gap. A real contact sets another Fermi level, and each eV higher adds the charge × 1 eV, so a negative energy needn't mean that the metal dissolves. A charge is the whole cell's, and needn't be the guest's oxidation state. Its images are corrected by Kumagai and Oba's scheme. Charges from −1 to +4 were tried. A learned potential relaxed over 100 starts in a cell, in its voids and its bonds, and at each charge r²SCAN relaxed the lowest few and some others. The guest replaces no atom, so a slow reaction with the film could end lower. A charge has values only if r²SCAN leaves no loose electron, hole or spin in the film in at least half of the cells, though the film's own bonds may take up or give a pair of electrons. A level under 0 or over the gap lies in a band. Two of the film's atoms count as bonded up to 0.33 Å over their covalent radii's sum, unless both are Si, Ge, B or P and they share two or more N, O or C neighbours. A bond is listed as broken or made only if their distance also changes by over 0.5 Å, and a metal's contacts with metals, Si or Ge aren't listed.", "stablest_charge_at_mid-gap": {"r²SCAN": "+1", "r²SCAN+rVV10": "+1", "PBEsol": "+1", "HSE06": "+1", "DD-PBE0": "+1"}, "its_mean_energy_of_solution_eV": {"from_its_crystal": {"r²SCAN": 2.57, "r²SCAN+rVV10": 2.34, "PBEsol": 1.95}, "from_the_free_atom": {"r²SCAN": 0.03, "r²SCAN+rVV10": -0.46, "PBEsol": -1.15, "HSE06": -0.31, "DD-PBE0": -0.31}}, "references'_moments_μB": {"the_free_atom": 3.0}, "mean_charge_levels_over_the_valence_edge_eV": {"r²SCAN": {"+3/+2": 0.07, "+2/+1": 0.38, "+1/−1": 2.09}, "r²SCAN+rVV10": {"+3/+2": 0.06, "+2/+1": 0.37, "+1/0": 2.08, "0/−1": 2.12}, "PBEsol": {"+3/+2": -0.07, "+2/+1": 0.2, "+1/0": 1.92, "0/−1": 1.97}, "HSE06": {"+3/+2": 0.73, "+2/+1": 0.9, "+1/−1": 2.67}, "DD-PBE0": {"+3/+2": 1.01, "+2/+1": 1.19, "+1/−1": 2.96}}, "methods_agree_on": {"the_stablest_charge": true, "the_sign_from_its_crystal": true, "the_sign_from_the_free_atom": false}, "by_charge": {"−1": {"mean_from_its_crystal_eV": {"r²SCAN": 3.95, "r²SCAN+rVV10": 3.76, "PBEsol": 3.58}, "mean_from_the_free_atom_eV": {"r²SCAN+rVV10": 0.97, "PBEsol": 0.48, "HSE06": 1.49, "DD-PBE0": 1.5}, "r²SCAN_lowest_sites": {"cell 1": {"from_its_crystal_eV": 3.96, "charge_correction_in_that_eV": 0.22, "film's_bonds_changed": {"broken": {"Al–N": 4}, "made": {"Al–N": 4}}, "neighbours_Å": "N 2.10, Al 2.54, Al 2.64, Al 3.00", "guest's_Bader_charge_e": -0.86, "cell's_moment_μB": 0}, "cell 2": {"from_its_crystal_eV": 4.59, "charge_correction_in_that_eV": 0.2, "film's_bonds_changed": {"broken": {"Al–N": 4}, "made": {"Al–N": 3}}, "neighbours_Å": "N 2.11, Al 2.53, Al 2.63, Al 2.65, Al 2.85, Al 2.99", "guest's_Bader_charge_e": -0.96, "cell's_moment_μB": 0, "highest_filled_level": {"over_the_film's_valence_edge_eV": 1.65, "share_on_the_guest": 0.31}}, "cell 3": {"from_its_crystal_eV": 3.29, "charge_correction_in_that_eV": 0.16, "film's_bonds_changed": {"broken": {"Al–N": 1}, "made": {"Al–N": 1}}, "neighbours_Å": "N 2.25, Al 2.65, Al 2.82, Al 2.83, Al 2.86, Al 2.91", "guest's_Bader_charge_e": -0.9, "cell's_moment_μB": 0, "highest_filled_level": {"over_the_film's_valence_edge_eV": 0.96, "share_on_the_guest": 0.34}, "atoms_within_3.6_Å_of_the_guest_xyz": "N -2.11 -0.76 -0.17; Al -0.41 -0.32 -2.60; N 2.64 0.60 -0.58; Al -0.49 2.71 0.61; Al 2.32 -1.23 -1.06; Al -1.70 -1.94 1.18; Al 1.48 1.67 -1.79; Al 0.56 -1.71 2.29; N -1.11 -0.92 2.58; N -2.09 2.35 -0.48; Al -3.12 0.86 -0.01; N 2.13 -0.59 2.39; N 0.97 -1.55 -2.71; N 1.00 3.09 -0.61; Al 1.16 1.36 2.79; N 0.00 1.43 -3.00; Al 3.12 0.55 1.17; N -0.13 -3.13 1.30; Al -1.67 0.81 2.90; N -0.42 2.34 2.52; Al -2.72 -1.75 -1.56"}}}, "0": {"mean_from_its_crystal_eV": {"r²SCAN": 3.27, "r²SCAN+rVV10": 3.03, "PBEsol": 2.74}, "mean_from_the_free_atom_eV": {"r²SCAN": 0.72, "r²SCAN+rVV10": 0.24, "PBEsol": -0.36, "HSE06": 0.68, "DD-PBE0": 0.67}, "r²SCAN_lowest_sites": {"cell 1": {"from_its_crystal_eV": 3.04, "film's_bonds_changed": {"broken": {"Al–N": 4}, "made": {"Al–N": 4}}, "neighbours_Å": "N 2.07, Al 2.55, N 2.57, Al 2.69", "guest's_Bader_charge_e": -0.38, "cell's_moment_μB": 1.0, "guest's_Hirshfeld_moment_μB": 0.33, "highest_filled_level": {"over_the_film's_valence_edge_eV": 1.85, "share_on_the_guest": 0.32}, "lowest_empty_level": {"over_the_film's_valence_edge_eV": 2.86, "share_on_the_guest": 0.29}, "atoms_within_3.6_Å_of_the_guest_xyz": "N 1.73 -0.88 0.72; Al -0.06 2.46 -0.65; N -1.94 -0.31 1.65; Al 0.46 -0.84 -2.51; Al 1.47 -0.43 2.47; Al -2.61 -1.38 0.34; Al 2.08 -2.42 -0.33; N -1.85 2.45 -1.09; Al -2.30 0.98 -2.13; N -2.96 -0.54 -1.32; N -1.52 -2.93 0.25; N 1.01 -2.55 -1.88; N 0.21 -1.77 2.88; Al 3.37 -0.15 0.33; N -0.91 0.29 -3.26; Al -0.09 -3.13 1.58; Al 2.20 2.55 1.09; Al 2.43 1.61 -2.05; N 0.54 3.47 0.73; N 0.94 2.68 -2.21"}, "cell 2": {"from_its_crystal_eV": 3.24, "film's_bonds_changed": {"broken": {"Al–N": 8}, "made": {"Al–N": 7}}, "neighbours_Å": "N 2.06, N 2.17, Al 2.54, Al 2.98", "guest's_Bader_charge_e": 0.36, "cell's_moment_μB": 1.0, "guest's_Hirshfeld_moment_μB": 0.01}, "cell 3": {"from_its_crystal_eV": 3.52, "film's_bonds_changed": {"broken": {"Al–N": 1}, "made": {"Al–N": 1}}, "neighbours_Å": "N 2.22, Al 2.84, Al 2.84, Al 2.84, Al 2.92, Al 2.93", "guest's_Bader_charge_e": -0.31, "cell's_moment_μB": 1.0, "guest's_Hirshfeld_moment_μB": 0.4, "highest_filled_level": {"over_the_film's_valence_edge_eV": 0.43, "share_on_the_guest": 0.32}, "lowest_empty_level": {"over_the_film's_valence_edge_eV": 1.43, "share_on_the_guest": 0.37}, "atoms_within_3.6_Å_of_the_guest_xyz": "N -2.06 -0.75 -0.31; N 2.57 0.59 -0.65; N -1.06 -0.87 2.43; Al -1.71 -1.95 1.07; Al -0.50 -0.39 -2.77; Al -0.52 2.74 0.55; Al 2.30 -1.25 -1.12; Al 1.49 1.69 -1.87; Al 0.57 -1.79 2.25; N 2.09 -0.60 2.30; N -2.10 2.34 -0.54; Al -3.14 0.85 -0.10; N 0.91 -1.57 -2.74; Al 1.15 1.37 2.76; N -0.05 1.37 -2.99; N 0.98 3.08 -0.68; Al 3.10 0.55 1.09; N -0.15 -3.14 1.22; Al -1.68 0.83 2.81; N -0.43 2.33 2.44"}}}, "+1": {"mean_from_its_crystal_eV": {"r²SCAN": 2.57, "r²SCAN+rVV10": 2.34, "PBEsol": 1.95}, "mean_from_the_free_atom_eV": {"r²SCAN": 0.03, "r²SCAN+rVV10": -0.46, "PBEsol": -1.15, "HSE06": -0.31, "DD-PBE0": -0.31}, "r²SCAN_lowest_sites": {"cell 1": {"from_its_crystal_eV": 2.19, "charge_correction_in_that_eV": 0.13, "film's_bonds_changed": {"broken": {"Al–N": 4}, "made": {"Al–N": 5}}, "neighbours_Å": "N 2.06, N 2.17, Al 2.58, Al 2.87", "guest's_Bader_charge_e": 0.23, "cell's_moment_μB": 0, "highest_filled_level": {"over_the_film's_valence_edge_eV": 0.27, "share_on_the_guest": 0.38}}, "cell 2": {"from_its_crystal_eV": 2.19, "charge_correction_in_that_eV": 0.09, "film's_bonds_changed": {"broken": {"Al–N": 8}, "made": {"Al–N": 7}}, "neighbours_Å": "N 2.05, N 2.17, Al 2.54, Al 3.00", "guest's_Bader_charge_e": 0.39, "cell's_moment_μB": 0, "highest_filled_level": {"over_the_film's_valence_edge_eV": 0.32, "share_on_the_guest": 0.27}, "atoms_within_3.6_Å_of_the_guest_xyz": "N 0.94 -1.32 1.26; N 1.21 -0.48 -1.73; Al -1.55 -1.91 -0.62; N 2.62 0.78 0.54; Al -0.29 -0.23 -2.81; N -0.94 1.50 -2.27; Al 2.47 0.89 -1.34; Al 1.48 1.90 1.79; Al 2.77 -1.00 1.02; Al 0.59 -0.69 2.98; N -2.80 -1.37 0.65; N -1.64 -1.52 -2.47; N -1.24 -0.16 3.17; Al 2.00 -2.25 -1.62; Al 0.04 3.01 -1.62; N -0.35 2.74 2.23; N -2.87 1.76 1.14"}, "cell 3": {"from_its_crystal_eV": 3.34, "charge_correction_in_that_eV": 0.19, "film's_bonds_changed": {"broken": {"Al–N": 3}, "made": {"Al–N": 3}}, "neighbours_Å": "N 2.24, N 2.24, N 2.28, Al 2.63, Al 3.01", "guest's_Bader_charge_e": 0.27, "cell's_moment_μB": 0, "highest_filled_level": {"over_the_film's_valence_edge_eV": -0.2, "share_on_the_guest": 0.29}, "atoms_within_3.6_Å_of_the_guest_xyz": "N -0.96 2.01 0.16; N 1.35 -1.55 -0.88; N 0.13 0.94 -2.08; Al -1.61 -1.58 -1.35; Al 1.27 -0.49 -2.47; Al 0.13 2.43 1.59; Al 0.20 2.64 -1.26; Al -2.09 -1.62 1.44; Al 0.29 -2.99 -0.25; N -0.47 -2.71 1.42; Al -2.63 1.53 0.92; Al 2.88 -1.33 0.30; Al 1.68 0.27 2.81; N 1.87 1.90 1.95; N -2.49 0.07 2.23; Al -1.54 0.98 -2.90; N 0.14 -0.54 3.44; N 2.45 -1.28 2.16; N -3.05 -1.79 -0.16; Al 2.91 2.00 0.40; Al 0.78 -2.16 2.75; N -2.41 -0.59 -2.60"}}}, "+2": {"mean_from_its_crystal_eV": {"r²SCAN": 3.6, "r²SCAN+rVV10": 3.35, "PBEsol": 2.89}, "mean_from_the_free_atom_eV": {"r²SCAN": 1.06, "r²SCAN+rVV10": 0.56, "PBEsol": -0.21, "HSE06": 0.56, "DD-PBE0": 0.56}, "r²SCAN_lowest_sites": {"cell 1": {"from_its_crystal_eV": 3.26, "charge_correction_in_that_eV": 0.55, "film's_bonds_changed": {"broken": {"Al–N": 4}, "made": {"Al–N": 5}}, "neighbours_Å": "N 2.03, N 2.10, Al 2.72, Al 3.10", "guest's_Bader_charge_e": 0.83, "cell's_moment_μB": 1.0, "guest's_Hirshfeld_moment_μB": 0.47, "highest_filled_level": {"over_the_film's_valence_edge_eV": -0.51, "share_on_the_guest": 0.37}, "lowest_empty_level": {"over_the_film's_valence_edge_eV": 0.53, "share_on_the_guest": 0.43}, "atoms_within_3.6_Å_of_the_guest_xyz": "N 1.74 -0.84 0.60; N -1.54 -0.25 1.40; Al 0.04 2.59 -0.84; Al -2.49 -1.43 0.21; Al 1.70 -0.49 2.41; Al 0.61 -0.98 -2.88; N -2.78 -0.56 -1.43; N -1.32 -2.90 0.15; N -1.72 2.44 -1.22; Al -2.16 0.97 -2.27; Al 2.20 -2.43 -0.43; N 0.41 -1.81 2.79; N 1.13 -2.55 -1.97; N -0.76 0.25 -3.36; Al 3.48 -0.15 0.22; N 0.70 3.39 0.62; Al 0.10 -3.18 1.50; Al -1.19 -1.01 3.17; Al -2.36 1.14 2.41"}, "cell 2": {"from_its_crystal_eV": 3.15, "charge_correction_in_that_eV": 0.54, "film's_bonds_changed": {"broken": {"Al–N": 8}, "made": {"Al–N": 7}}, "neighbours_Å": "N 2.03, N 2.12, N 2.58, Al 2.69, Al 3.00", "guest's_Bader_charge_e": 0.91, "cell's_moment_μB": 1.0, "guest's_Hirshfeld_moment_μB": 0.31, "highest_filled_level": {"over_the_film's_valence_edge_eV": -0.31, "share_on_the_guest": 0.25}, "lowest_empty_level": {"over_the_film's_valence_edge_eV": 0.65, "share_on_the_guest": 0.3}, "atoms_within_3.6_Å_of_the_guest_xyz": "N 0.79 -1.39 1.24; N 1.10 -0.53 -1.74; N 2.43 0.70 0.52; Al -1.62 -2.05 -0.64; Al -0.39 -0.26 -2.83; Al 2.39 0.85 -1.39; N -1.05 1.46 -2.28; Al 1.39 1.90 1.86; Al 2.65 -1.09 1.02; Al 0.47 -0.75 2.99; N -2.81 -1.38 0.60; N -1.71 -1.56 -2.43; Al -0.08 2.98 -1.65; Al 1.90 -2.31 -1.63; N -1.35 -0.22 3.17; N -0.44 2.67 2.21; N 1.73 2.65 -1.53"}, "cell 3": {"from_its_crystal_eV": 4.4, "charge_correction_in_that_eV": 0.67, "film's_bonds_changed": {"broken": {"Al–N": 3}, "made": {"Al–N": 3}}, "neighbours_Å": "N 2.05, N 2.07, Al 2.94, Al 3.11, Al 3.13", "guest's_Bader_charge_e": 0.87, "cell's_moment_μB": 1.0, "guest's_Hirshfeld_moment_μB": 0.47, "highest_filled_level": {"over_the_film's_valence_edge_eV": -0.43, "share_on_the_guest": 0.4}, "lowest_empty_level": {"over_the_film's_valence_edge_eV": 0.76, "share_on_the_guest": 0.44}, "atoms_within_3.6_Å_of_the_guest_xyz": "N -0.07 -1.36 -1.53; N -1.14 1.71 -0.19; Al -0.26 2.55 1.27; N 1.47 1.93 1.64; Al 1.32 0.35 2.61; Al 0.65 -0.23 -2.90; N -0.87 -2.66 1.14; Al -0.33 -3.02 -0.57; Al -2.46 -1.53 1.12; Al -0.18 2.63 -1.64; N 2.10 -1.21 1.99; Al 2.86 -1.24 0.32; Al -1.85 -1.60 -1.97; N -0.26 -0.45 3.11; N -0.25 1.35 -2.90; Al 0.37 -2.09 2.48; Al 2.54 2.07 0.12; Al -2.93 1.54 0.54; N 3.36 0.35 -0.31; N -2.92 0.13 1.88"}}}, "+3": {"mean_from_its_crystal_eV": {"r²SCAN": 4.93, "r²SCAN+rVV10": 4.67, "PBEsol": 4.09}, "mean_from_the_free_atom_eV": {"r²SCAN": 2.39, "r²SCAN+rVV10": 1.88, "PBEsol": 0.99, "HSE06": 1.61, "DD-PBE0": 1.61}, "r²SCAN_lowest_sites": {"cell 1": {"from_its_crystal_eV": 4.99, "charge_correction_in_that_eV": 1.31, "film's_bonds_changed": {"broken": {"Al–N": 5}, "made": {"Al–N": 5}}, "neighbours_Å": "N 2.02, N 2.09, N 2.20, Al 3.05, Al 3.06", "guest's_Bader_charge_e": 1.38, "cell's_moment_μB": 0, "lowest_empty_level": {"over_the_film's_valence_edge_eV": 1.02, "share_on_the_guest": 0.32}, "atoms_within_3.6_Å_of_the_guest_xyz": "N 1.86 -0.48 0.64; N -1.47 0.19 1.47; N -0.84 -2.03 0.06; Al -2.46 -0.97 0.29; N -2.70 -0.15 -1.37; Al 1.80 -0.09 2.44; Al 0.12 2.93 -0.82; Al 0.75 -0.57 -2.91; Al 0.24 -2.74 1.52; Al 2.35 -2.08 -0.40; N 1.30 -2.12 -1.97; N 0.49 -1.40 2.84; Al -2.06 1.37 -2.22; Al -0.33 -2.94 -1.60; N -0.65 0.65 -3.31; Al -1.11 -0.58 3.22; N -1.63 2.84 -1.17; Al 3.57 0.23 0.25"}, "cell 2": {"from_its_crystal_eV": 4.09, "charge_correction_in_that_eV": 1.34, "film's_bonds_changed": {"broken": {"Al–N": 7}, "made": {"Al–N": 6}}, "neighbours_Å": "N 1.98, N 2.10, N 2.17, N 2.66, Al 3.02", "guest's_Bader_charge_e": 1.42, "cell's_moment_μB": 0}, "cell 3": {"from_its_crystal_eV": 5.73, "charge_correction_in_that_eV": 1.37, "film's_bonds_changed": {"broken": {"Al–N": 4}, "made": {"Al–N": 3}}, "neighbours_Å": "N 2.01, N 2.02, N 2.08, Al 2.58", "guest's_Bader_charge_e": 1.38, "cell's_moment_μB": 0, "atoms_within_3.6_Å_of_the_guest_xyz": "N 1.60 -0.05 -1.22; N -1.44 -0.62 -1.27; N 0.33 -1.20 1.67; Al -1.01 2.20 0.90; Al 2.87 0.51 0.03; Al -1.23 -0.69 2.64; N -1.56 1.14 2.31; Al -1.55 0.68 -2.58; Al 1.79 -1.80 -1.89; Al -2.76 -1.59 -0.28; N 1.13 -3.01 -0.66; Al 0.98 -2.91 1.16; N 0.59 3.12 0.97; Al 1.52 1.36 -2.63; Al -1.11 -2.14 -2.36; N 2.73 0.46 2.02; N -2.50 -1.76 1.60; Al 1.94 -1.11 2.80"}}}}, "charges_with_no_value": {"+4": "In r²SCAN a hole lies in the film, or in a new bond between its anions, in most or all of the cells."}, "doubts": ["Some of these results are doubtful; see the notes after them."], "notes_on_the_results": {"doubts": ["At charge 0 in cell 2, in r²SCAN, r²SCAN+rVV10, PBEsol, HSE06 and DD-PBE0, an electron lies in the film, away from the guest.", "At charge 0 in cell 2, the film ends 0.13 eV lower in r²SCAN once the guest is taken out again, and that gain isn't counted.", "At charge +1 in cell 2, the film ends 0.13 eV lower in r²SCAN once the guest is taken out again, and that gain isn't counted.", "At charge +2 in cell 2, the film ends 0.13 eV lower in r²SCAN once the guest is taken out again, and that gain isn't counted."]}, "run_times": ["the guest's starting places, by geometry alone, 3 runs: 12 to 16 s each on 4 vCPUs (Intel Xeon).", "relaxations with a learned potential, and not DFT, 36 runs (109 atoms): 4 to 22 s each on one shared H100.", "relaxations at each charge, in r²SCAN at the searches' cutoff, in our DFT code, 3 runs (109 atoms): 2,808 to 6,239 s each on 8 vCPUs (Intel Xeon).", "single points in r²SCAN, then r²SCAN+rVV10, then PBEsol, with the search for lower states, in our DFT code, 18 runs (108 to 109 atoms): 38 to 220 s each on 8 vCPUs (AMD EPYC, AMD EPYC 9755, Intel Xeon).", "single points in HSE06, then DD-PBE0, with the search for lower states, in our DFT code, 3 runs (108 atoms): 12 to 17 s each on one H200.", "single points in HSE06, then DD-PBE0, with the search for lower states, in our DFT code, 15 runs (109 atoms): 14 to 34 s each on one H100.", "relaxations of the film with the guest taken out, in r²SCAN at the searches' cutoff, in our DFT code, 3 runs (108 atoms): 431 to 857 s each on 4 vCPUs (AMD EPYC 9755, Intel Xeon).", "single points in r²SCAN, with the search for lower states, in our DFT code, 3 runs (108 atoms): 59 to 186 s each on 8 vCPUs (AMD EPYC 9755).", "the free atom in r²SCAN, in our DFT code (1 atoms): 38 s on 8 vCPUs (AMD EPYC).", "the free atom in r²SCAN+rVV10, in our DFT code (1 atoms): 64 s on 8 vCPUs (AMD EPYC).", "the free atom in PBEsol, in our DFT code (1 atoms): 25 s on 8 vCPUs (AMD EPYC).", "the free atom in HSE06, in our DFT code (1 atoms): 30 s on 8 vCPUs (AMD EPYC).", "the free atom in DD-PBE0, in our DFT code (1 atoms): 101 s on 8 vCPUs (Intel Xeon).", "the guest's own crystal, relaxed in r²SCAN, in our DFT code (2 atoms): 23 s on 8 vCPUs (AMD EPYC).", "the guest's own crystal, relaxed in r²SCAN+rVV10, in our DFT code (2 atoms): 21 s on 8 vCPUs (AMD EPYC).", "the guest's own crystal, relaxed in PBEsol, in our DFT code (2 atoms): 15 s on 8 vCPUs (AMD EPYC)."]}